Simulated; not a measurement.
{"title": "HBr splitting its H–Br bond, from starts over Zr and O, on fluorinated monoclinic ZrO₂(001), with 7.5 bridging F per nm²", "sort": "an etchant's dissociation", "process": "chemical etching, by neutral molecules or atoms in a vacuum, with no ions, light or solvent", "equation": "the surface + HBr(g) → Br (on 1 Zr) + H (on 1 O)", "notation": "A star marks an atom that is bound to the rest of the solid, a dot a dangling bond, and (g) one molecule or atom in the gas.", "surface": "fluorinated monoclinic ZrO₂(001), with 7.5 bridging F per nm².", "molecules": ["HBr, hydrogen bromide"], "series": [{"series": "A molecule parts over two of the surface's atoms (the proton's relay: none; the surface: fluorinated monoclinic ZrO₂(001), with 7.5 bridging F per nm²; the atoms to which its halves are drawn: Zr and O)", "what_changes": "the etchant", "here": "HBr"}, {"series": "A molecule parts over two of the surface's atoms (the etchant: HBr; the proton's relay: none; the atoms to which its halves are drawn: a cation and O)", "what_changes": "the surface and its site", "here": "fluorinated monoclinic ZrO₂(001), with 7.5 bridging F per nm²; Zr and O"}], "method": {"slab": "The slab was cut from the bulk crystal, with 4 trilayers, of which the lowest is held. Water was split on it, at places that were sought with the learned potential PET-MAD and ranked in r²SCAN+rVV10, and each OH was then replaced by F. Its back has the same ending, which is held too. For this record DFT relaxed all but the 28 held atoms of the slab's 104 (Zr₃₂O₅₆F₁₆), in a periodic cell of 10.26 by 10.46 Å at 90° (1.07 nm²) that is 27.5 Å high. The cell's sides and the held atoms' places were set beforehand, with our DFT code, another plane-wave PAW code.", "dft": "Plane-wave PAW DFT in VASP 6.6.1, with a cutoff of 500 eV, the Γ point alone, Gaussian smearing of 0.01 eV and a dipole correction. Each gas is one molecule in a box, at the same cutoff. The PAW datasets are VASP's Br_GW, F_GW_new, H_GW, O_GW_new and Zr_sv_GW, whose projectors are applied in real space on slabs. Structures were converged on r²SCAN+rVV10's own forces, to 0.03 eV/Å unless a doubt says otherwise, by our optimiser, in which a learned potential only chooses the next point. Each energy is then a single point from a fresh start, with its total moment held at a whole number. Where a closed shell on a slab had orbitals that polarise easily, or a narrow gap, a start with opposed moments was tried too, and a triplet if that won, if the gap was narrow or, in r²SCAN+rVV10, if one atom had filled and empty levels close together. A molecule with a small gap was tried at other total moments. Other methods began from r²SCAN+rVV10's moments, and on a slab kept an open shell's total. The lowest state is given, and that search can miss a lower one. The values in HSE06-D3(BJ), rev-vdW-DF2 and RPBE are such single points on r²SCAN+rVV10's structures, and not those methods' own minima or saddles. RPBE has no dispersion term, so can put a state that dispersion binds, as it does a large adsorbed molecule, far too high. Short launches in RPBE start each run, seed its spins, and print the charges of r²SCAN+rVV10's orbitals, which they then hold still. Their energies and forces, of which VASP can warn, aren't used. HSE06's exact exchange is on VASP's coarser grid (PRECFOCK = Fast), which by an estimate puts about 1% of such cases off by 0.02 to 0.05 eV, or over 10% of a small value.", "search": "Paths were searched with the potential PET-MAD (PET-MAD-S 1.6, learned from r²SCAN without spin), with D3(BJ) added. From 3 choices of reacting atoms it relaxed 80 poses with the bonds half made, tried to climb from 3 of them to saddles, and drove the bonds from 10 other starts, and found 9 paths, repeats included. The choices were of these sorts: over two bonded atoms; over two atoms that aren't bonded. One of the lowest paths was then tried in DFT. A lower path, or another reaction altogether, may exist. Any barrier between the gas and the path's start wasn't searched for in DFT. Beside those counts, a second search from 23 new starts, with another learned potential, offered DFT two further paths.", "zero_point_terms": "They are harmonic, from the vibrations of 10 atoms at and around the reacting bonds, with all the others held. DFT's are from central differences of 0.03 Å, which soften the turning of an X–H, so that a free H₂'s or HF's reads up to about 200i cm⁻¹. "}, "known_errors": ["This sort of step hasn't been checked against measurements. Where 17 saddles from the same search were set against experiments, mostly for small molecules on silicon and metals, r²SCAN+rVV10's energy from the gas was off by 0.38 eV on average (70% of their mean size), and too low in 16. These checks, and any counts of repeated searches, are from calculations in our DFT code, another code. The quickest 26 of 28 steps that were searched afresh in both codes had the same sort of outcome, though in one a search found only a part of the path. Their r²SCAN+rVV10 barriers and other energies differed by a mean 0.018 eV (under 2%), and by at most 0.05 eV but for two reaction energies (0.13 and 0.28 eV), whose searches probably found different products. The other 2 weren't compared.", "In a random 44 steps with a whole barrier, a harder search from another seed moved that by a mean 0.04 eV (3%), and lowered no highest saddle by over 0.05 eV, but in two it found only a barrier 0.3 or 0.5 eV (5 or 48%) higher. Of eight with a partial or stray path, it lowered one by 1.05 eV (75% of those barriers' mean). Of 11 with no barrier, it gave a saddle in one. ", "Energies are electronic ones, extrapolated to no smearing, with no zero-point, thermal or entropy terms and no spin–orbit coupling. They hold for this slab and coverage, and the slab's size wasn't varied for this case."], "reacting_bonds": {"mechanism_searched": "The molecule's Br is drawn towards Zr, but may end elsewhere. Its H is drawn towards O, but may end elsewhere.", "site_and_mechanism": "over two bonded atoms", "bonds_to_break": ["Br105–H106"], "pairs_that_the_search_drew_together": ["Zr89–Br105", "O97–H106"]}, "outcome": "No barrier was found along this path. DFT followed it downhill to the reacted state. It starts 0.18 eV below the reactants apart, with the gas's nearest atom 2.4 Å from one of the surface's.", "values": [{"quantity": "barrier from the path's start to its end", "definition": "No saddle was found, in r²SCAN+rVV10. The other methods didn't test that.", "eV": {"r²SCAN+rVV10": 0.0}}, {"quantity": "reaction energy", "definition": "The energy of the path's end less that of the reactants apart. It's negative where the step releases energy. The product is the minimum in which this path ends, and may not be the lowest.", "eV": {"r²SCAN+rVV10": -1.33, "HSE06-D3(BJ)": -1.42, "rev-vdW-DF2": -1.12, "RPBE": -0.47}, "agreement": "The slab's 3 methods with dispersion agree on the sign, and span 0.30 eV, or 23% of r²SCAN+rVV10's value. RPBE, without dispersion, has the same sign as r²SCAN+rVV10.", "zero_point_term_to_add_eV": {"r²SCAN+rVV10": 0.14}}], "notes": ["A separate search over sites and conformers found no product of this equation alone that lies more than 0.05 eV below this path's."], "states": {"about": "All of these are r²SCAN+rVV10's, unless a key names another method. An atom's number is its place in the cell, and a bonded neighbour is any atom within about 1.3 times the sum of the covalent radii, which at a saddle can be a mere contact. Energies count from the surface before the step, with any arriving gas far away. Stiff vibrations are the harmonic ones above 1300 cm⁻¹, of the atoms around the reacting bonds alone. A slab's gap and edges are those of the whole thin slab at its k-points, surface states and underside included, so they aren't the material's own. Where a molecule has no bound empty level, its LUMO is a state of its box. The dipole is the whole cell's, and is positive where its positive end is on top. Bader's charges are from VASP's smooth valence density, in basins that critic2 found, and in tests lay up to 0.23 e from those of our DFT code (about 6% of Si's, and 10% of H's). ", "in_order": [{"state": "the surface before the step", "is": "a minimum", "bonded_neighbours_Å": {"Zr89": "O97 1.93, O81 2.05, O77 2.11, O73 2.18, F102 2.11, F94 2.14", "O97": "Zr89 1.93, Zr87 1.97"}, "bader_charges_e": {"Zr89": 2.67, "O97": -1.17}, "gap_eV": {"r²SCAN+rVV10": 4.43, "HSE06-D3(BJ)": 5.55}, "band_edges_from_the_vacuum_eV": {"r²SCAN+rVV10": {"highest_filled": -8.13, "lowest_empty": -3.71}, "HSE06-D3(BJ)": {"highest_filled": -8.92, "lowest_empty": -3.36}}, "dipole_e_Å": 0.01}, {"state": "the arriving gas", "is": "a molecule of HBr", "lengths_Å": {"Br105–H106": 1.42}, "stiff_vibrations_per_cm": [2650], "bonded_neighbours_Å": {"Br105": "H106 1.42", "H106": "Br105 1.42"}, "bader_charges_e": {"Br105": -0.13, "H106": 0.13}, "homo_lumo_gap_eV": {"r²SCAN+rVV10": 6.77, "HSE06-D3(BJ)": 7.31}}, {"state": "the path's start", "is": "no minimum, but the point from which DFT's free relaxation began, as the potential's search placed it", "energy_eV": -0.18, "lengths_Å": {"Br105–H106": 1.43, "Zr89–Br105": 4.78, "O97–H106": 2.39}}, {"state": "the path's end", "is": "a minimum", "energy_eV": -1.33, "lengths_Å": {"Br105–H106": 2.45, "Zr89–Br105": 2.65, "O97–H106": 0.97}, "stiff_vibrations_per_cm": [3606], "bonded_neighbours_Å": {"Zr89": "O81 2.04, O97 2.13, O77 2.20, O73 2.29, F94 2.10, F102 2.12, Br105 2.65", "O97": "H106 0.97, Zr87 2.10, Zr89 2.13", "Br105": "Zr89 2.65", "H106": "O97 0.97"}, "bader_charges_e": {"Zr89": 2.68, "O97": -1.33, "Br105": -0.63, "H106": 0.68, "sum over the atoms from the gas": 0.05}, "gap_eV": {"r²SCAN+rVV10": 3.25, "HSE06-D3(BJ)": 4.12}, "dipole_e_Å": -0.19}]}, "structures": {"about": "Positions in Å of the reacting groups and the atoms that hold them, with the vacuum along +z. The minima and saddles are r²SCAN+rVV10's. The slab is periodic in its plane, so two bonded atoms may be printed a cell apart.", "the path's start": "O73 2.76 1.30 13.71; O77 3.20 -1.26 14.00; O81 5.12 1.67 14.74; Zr87 1.69 2.80 15.09; Zr89 3.76 0.27 15.35; F94 5.42 -0.97 15.84; O97 2.52 1.45 16.28; F102 2.76 -1.19 16.48; Br105 3.03 1.12 20.00; H106 2.57 1.31 18.66", "the path's end": "O73 2.73 1.31 13.80; O77 3.23 -1.25 14.04; O81 5.13 1.61 14.66; Zr87 1.62 2.86 14.96; Zr89 3.84 0.27 15.51; F94 5.41 -1.10 15.74; O97 2.21 1.37 16.32; F102 2.73 -1.24 16.51; Br105 4.80 1.09 17.84; H106 2.48 1.61 17.23"}, "run_times": ["search for the step's paths with the learned potential PET-MAD and D3(BJ) (106 atoms): 1,704 s on 16 vCPUs (AMD EPYC).", "starts for a second search with the learned potential PET-MAD and D3(BJ) (106 atoms): 276 s on 8 vCPUs (Intel Xeon).", "searches for saddles and their ends with a learned potential, and not DFT (106 atoms): 21 s on one shared H100.", "single points on a second search's paths with the learned potential PET-MAD and D3(BJ) (106 atoms): 78 s on 4 vCPUs (AMD EPYC).", "r²SCAN+rVV10 relaxation in VASP, with the learned potential PET-MAD choosing the steps, 4 runs (104 to 106 atoms): 278 to 1,593 s each on 32 vCPUs (AMD EPYC, Intel Xeon).", "r²SCAN+rVV10 single point in VASP, after a rough start in RPBE, 6 runs (104 to 106 atoms): 247 to 431 s each on 32 vCPUs (AMD EPYC, Intel Xeon).", "r²SCAN+rVV10 relaxation of a molecule in VASP, with the learned potential PET-MAD choosing the steps (2 atoms): 61 s on 8 vCPUs (AMD EPYC).", "r²SCAN+rVV10 single point of a molecule in VASP, after a rough start in RPBE (2 atoms): 95 s on 8 vCPUs (AMD EPYC).", "r²SCAN+rVV10 search for saddles and their ends in VASP, with the learned potential PET-MAD choosing the steps (106 atoms): 1,875 s on 32 vCPUs (AMD EPYC).", "search for the lowest product with the learned potential PET-MAD and D3(BJ) (106 atoms): 300 s on 16 vCPUs (Intel Xeon).", "rev-vdW-DF2 single point of a molecule in VASP, after a rough start in RPBE (2 atoms): 32 s on 8 vCPUs (AMD EPYC).", "RPBE single point of a molecule in VASP, after a rough start in RPBE (2 atoms): 15 s on 8 vCPUs (AMD EPYC).", "HSE06-D3(BJ) single point of a molecule in VASP, after a rough start in RPBE (2 atoms): 23 s on 8 vCPUs (AMD EPYC).", "rev-vdW-DF2 single point in VASP, after a rough start in RPBE, 2 runs (104 to 106 atoms): 215 to 241 s each on 16 vCPUs (AMD EPYC).", "RPBE single point in VASP, after a rough start in RPBE, 2 runs (104 to 106 atoms): 272 to 294 s each on 16 vCPUs (AMD EPYC).", "HSE06-D3(BJ) single point in VASP, after a rough start in RPBE, 2 runs (104 to 106 atoms): 886 to 1,402 s each on 32 vCPUs (Intel Xeon).", "r²SCAN+rVV10 force constants by finite differences in VASP, 2 runs (104 to 106 atoms): 4,323 to 7,247 s each on 32 vCPUs (AMD EPYC, Intel Xeon).", "r²SCAN+rVV10 force constants by finite differences in VASP (2 atoms): 238 s on 8 vCPUs (AMD EPYC)."]}